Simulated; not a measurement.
{"formula": "Ag2BeGeS4", "space_group": "I-4", "property": "point defect", "of": {"defect": "N on S's site"}, "method": {"name": "r²SCAN supercell at one k-point, searched from several starting structures in PBEsol, corrected for its size, and set against HSE06's band edges", "program": "VASP 6.6.1, with our DFT code for the band edges and the permittivity, and pydefect 0.10.1 for the correction", "known_error": "Twenty-four acceptors' levels were 0.26 eV from measured ones on average, and mostly too deep; formation energies were 0.5 eV off for Schottky and Frenkel pairs, nearly all in halides, and a like calculation of neutral oxygen vacancies was 0.8 eV off."}, "notes": ["Charges from +1 to −1 were calculated, in a supercell of 48 atoms whose images lie 10.2 Å apart. There, at one mean-value k-point, away from Γ, VASP relaxed six defect structures with PBEsol, and then, with r²SCAN, the best at each charge that the defect held. A relaxation stops, often at its first step in the second functional, once it is predicted to gain under 4 meV more in the first or 8 meV in the second, and that gain is counted. One that runs out of steps may have up to 50 meV left. The size correction (after Kumagai and Oba) uses a static permittivity of 8.9 to 9.1 by axis.", "N₂ is taken as no richer than at 1000 K and 1 bar, and all else is at 0 K.", "The remaining notes are on the crystal's structure and ground state.", "r²SCAN puts Cu's and Ag's filled d levels too high, so such a compound's gap is typically 0.6 to 1.1 eV too narrow, and can close."], "caution": "Some of these results are doubtful; see the notes after them.", "values": {"host_band_gap_eV": 2.66, "stable_charges": [0, -1], "transition_levels": [{"charges": "0/-1", "above_valence_band_eV": 0.74, "below_conduction_band_eV": 1.91}], "formation_energy_with_fermi_level_at_valence_band_top_eV": {"+1": 3.51, "0": 2.79, "-1": 3.54}, "formation_energy_with_fermi_level_in_mid_gap_eV": 2.21, "growth_for_these_energies": {"favours_the_defect": "most", "chemical_potentials_from_elements_at_0_K_eV": {"N": -1.03, "S": -0.61}, "in_equilibrium_with": ["elemental Ag", "elemental Ge", "N₂ gas at 1000 K and 1 bar", "solid BeS from the Materials Project"]}, "unpaired_electrons": {"0": 1, "-1": 0}}, "structure": {"cell": {"a": 5.67, "c": 9.837}, "sites": [["Ag", "2a", 0, 0, 0], ["Ag", "2c", 0, 0.5, 0.25], ["Be", "2b", 0, 0, 0.5], ["Ge", "2d", 0, 0.5, 0.75], ["S", "8g", 0.194, 0.2426, 0.6193]], "relaxed_in": "r²SCAN", "starting_structure": "a calculated one, made by putting other elements into a structure from the Materials Project or the Crystallography Open Database and relaxing it with the learned potential PET-OMat"}, "ground_state": {"method": "r²SCAN", "program": "our DFT code", "energy_above_hull_meV_per_atom": 0, "magnetic_order": "none"}, "notes_on_the_results": {"notes": ["Aligned by the mean electrostatic potential, HSE06's valence-band top lies 0.50 eV below r²SCAN's, and its conduction-band bottom 0.19 eV above r²SCAN's, whose gap is 1.97 eV with the supercell's settings. Unless it is said below, a deep level stays put while those edges move, so its depth changes by that edge's shift.", "At a charge of −1, it has 1 Be at 1.62 Å, 1 Ge at 1.80 Å and 2 Ag at 2.27 to 2.30 Å, where S had 1 Be at 2.12 Å, 1 Ge at 2.23 Å and 2 Ag at 2.56 Å. At a charge of 0, with one unpaired electron and 50% of the atoms' spin on one N and two Ag, it has 1 Be at 1.66 Å, 1 Ge at 1.84 Å and 2 Ag at 2.25 Å, where S had 1 Be at 2.12 Å, 1 Ge at 2.23 Å and 2 Ag at 2.56 Å.", "The following capture's numbers are only for information, and aren't settled, since its level may in truth be shallow. At a charge of 0 the defect can capture an electron from the conduction-band bottom, which frees 1.91 eV. The atoms then move, by 1.9 amu^½ Å in mass-weighted distance, and give 0.16 eV to phonons, so the emission peaks at 1.76 eV. Of that relaxation, 0.08 eV is the correction for the cell's size, mostly for the ions' polarisation beyond it. The motion and its forces are only those within the cell. They relax too little within the cell for the phonons' energy to be told from noise, but by a classical estimate the band is 0.21 eV wide at half its height at 300 K. As it came, that energy is 56 meV, for a Huang–Rhys factor of 2.8, which is only for information. The two states' parabolas cross 4.9 eV up, which is the classical barrier to capture without light. Any error in HSE06's gap passes into these energies.", "These further numbers aren't settled. At a charge of 0 the search for a trapped hole found one that is bound by 0.65 eV, but only 24% of it lies on its leading atom. The distortion that traps the hole costs 0.22 eV, so that its light would peak at 1.79 eV.", "At a charge of +1, where it isn't stable, the last carriers may be the band's own, which only so small a cell holds near the defect. The depth of the level (0/−1) is nearly all the valence-band top's move to HSE06's and the size correction, so it may in truth be shallow. Only the nearest neighbours are listed, so longer bonds may be left out. HSE06 often makes so wide a gap too narrow, by a few tenths of an eV or, in the widest, by over 2 eV, so levels may lie further from one edge or both than is given, and one just inside the true gap may be missed. The edges' error also passes into the formation energies of charged states, and of those with a shallow or localised carrier."]}, "run_times": {"this_property": ["Our DFT code, r²SCAN single point (8 atoms, 4×4×4 k-mesh): 5 s on 4 vCPUs (AMD EPYC).", "Our DFT code, HSE06 single point with band energies (8 atoms, 4×4×4 k-mesh, bands at 2 k-points): 28 s on 16 vCPUs (AMD EPYC).", "Our DFT code, r²SCAN single point with band energies (8 atoms, 5×5×5 k-mesh, bands at 4 k-points): 7 s on 4 vCPUs (AMD EPYC).", "Our DFT code, r²SCAN DFPT Γ-point phonons, permittivity and Born charges with their ground state (8 atoms, 5×5×5 k-mesh, further k-points of its own for the field's response): 27 s on 16 vCPUs (AMD EPYC).", "pydefect, finite-size charge corrections, 13 runs: 2 to 3 s each on 4 vCPUs (AMD EPYC), summing to 27 s.", "Its runs, timed or not, include those on the perfect crystal, and any on an element, but not those behind its hull of competing phases."]}}